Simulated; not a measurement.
{"formula": "YAgMgF6", "space_group": "P4_2nm", "property": "point defect", "of": {"defect": "Sr on Ag's site"}, "method": {"name": "r²SCAN supercell at one k-point, searched from several starting structures in PBEsol, corrected for its size, and set against HSE06's band edges", "program": "VASP 6.6.1, with our DFT code for the band edges and the permittivity, and pydefect 0.10.1 for the correction"}, "notes": ["Charges from +1 to −1 were calculated, in a supercell of 72 atoms whose images lie 10.2 Å apart. There, at one mean-value k-point, away from Γ, VASP relaxed ten defect structures with PBEsol, and then, with r²SCAN, the best at each charge that the defect held. A relaxation stops, often at its first step in the second functional, once it is predicted to gain under 4 meV more in the first or 8 meV in the second, and that gain is counted. One that runs out of steps may have up to 50 meV left. The size correction (after Kumagai and Oba) uses a static permittivity of 6.0 to 7.1 by axis.", "Only the nearest neighbours are listed, so longer bonds may be left out.", "The remaining notes are on the crystal's structure and ground state.", "r²SCAN puts Cu's and Ag's filled d levels too high, so such a compound's gap is typically 1 to 2 eV too narrow, and can close."], "caution": "Some of these results are doubtful; see the notes after them.", "values": {"stable_charges": null, "transition_levels": null, "formation_energy_with_fermi_level_at_valence_band_top_eV": null, "formation_energy_with_fermi_level_in_mid_gap_eV": null}, "structure": {"cell": {"a": 5.111, "c": 10.054}, "sites": [["Ag", "2a", 0, 0, 0], ["Y", "2a", 0, 0, 0.3283], ["Mg", "2a", 0, 0, 0.6669], ["F", "4c", 0.1736, 0.1736, 0.5092], ["F", "4c", 0.2011, 0.2011, 0.8031], ["F", "4c", 0.2267, 0.2267, 0.1856]], "relaxed_in": "r²SCAN", "starting_structure": "a calculated one from the Alexandria database"}, "ground_state": {"method": "r²SCAN", "program": "our DFT code", "energy_above_hull_meV_per_atom": 92, "magnetic_order": "none"}, "notes_on_the_results": {"notes": ["The band edges are HSE06's, by our DFT code, 4.9 eV apart. Aligned by the mean electrostatic potential, HSE06's valence-band top lies 1.09 eV below r²SCAN's, and its conduction-band bottom 0.52 eV above r²SCAN's, whose gap is 3.31 eV with the supercell's settings. Unless it is said below, a deep level stays put while those edges move, so its depth changes by that edge's shift.", "The defect's levels aren't settled, since at a charge of −1 the whole cell rearranged. Started from the same rearrangement, the perfect supercell gains nothing that matters in PBEsol, so the rearrangement is the defect's own, and reaches too far for this cell.", "The study goes on without counting those runs of the defect, so none of the numbers below is settled. That leaves no calculated state at a charge of −1, though one there may be stable. It may lie far lower, so any formation energy below may be far too high, and any charge beyond those that were calculated is a guess. As the Fermi level rises through the gap, the defect's charge goes from +1 to 0. (+1/0) lies 3.68 eV above the valence-band top and 1.25 eV below the conduction-band bottom: its electron traps itself on a single Ag (one with 6 F neighbours). That comes from the closed shell's own orbital, counted from the band edge, which avoids the self-interaction that spreads such a carrier. This level moves with that edge, so HSE06's shift is no part of its depth.", "At a charge of +1, it has 6 F at 2.38 to 2.41 Å, where Ag had 6 F at 2.36 to 2.48 Å. At a charge of 0 the defect has the trapped electron. 58% of its orbital is on one Ag, with 15% on one Y nearby. The Ag's 6 bonds to F, of 2.36 to 2.52 Å, lengthen by between 0.10 and 0.50 Å. The Ag moves 0.36 Å relative to those neighbours.", "Formation energy, not settled: 1.90 eV with the Fermi level in mid-gap (−0.56 eV at the valence-band top and 3.12 eV at the conduction-band bottom), under the conditions of growth that favour the defect most, with chemical potentials, counted from the elements at 0 K, of −8.47 eV for Sr and −0.17 eV for Ag, in equilibrium with solid YAgF₄ (structure by analogy), solid Ag₂F from the Materials Project, solid YF₃ from the Materials Project and solid Sr₄Y₃F₁₇ (structure by analogy). Where the energy is below zero, the defect would form until it had moved the Fermi level. These energies put the crystal 92 meV per atom above its competing phases of other formulas, so it is taken as level with them, which narrows the chemical potentials' range or fixes them.", "At a charge of 0 the defect can capture a hole from the valence-band top, which frees 3.68 eV. Its luminescence isn't settled, since its levels aren't, so these numbers are only for information. The atoms then move, by 8.2 amu^½ Å in mass-weighted distance, and give 1.77 eV to phonons, so the emission peaks at 1.92 eV. Of that relaxation, 0.50 eV is the correction for the cell's size, mostly for the ions' polarisation beyond it. The motion and its forces are only those within the cell. By the forces that set off that motion, the phonons' mean energy is 36 meV, and so the Huang–Rhys factor is 49. That makes the band 0.59 eV wide at half its height in the cold, and 0.77 eV at 300 K. The two states' parabolas cross 0.52 eV up, which is the classical barrier to capture without light. Any error in HSE06's gap passes into these energies.", "At a charge of −1 at least one starting structure didn't settle, or rearranged the whole cell, and is left out.", "These further numbers aren't settled. A state at a charge of −1 isn't counted, since the whole cell rearranged. If it is counted, then by r²SCAN's own states, at +1 and −1, without the trapped one, (+1/−1) lies 1.25 eV below the conduction-band bottom."], "on_the_method": {"known_error": "Twenty donors' levels were 0.15 eV from measured ones on average, but the seven deeper than 0.1 eV were 0.4 off and the worst 1.4; formation energies were 0.5 eV off for Schottky and Frenkel pairs, nearly all in halides, and a like calculation of neutral oxygen vacancies was 0.8 eV off."}}, "run_times": {"this_property": ["Our DFT code, r²SCAN single point (18 atoms, 75 k-points): 9 s on 4 vCPUs (Intel Xeon).", "Our DFT code, HSE06 single point with band energies (18 atoms, 18 k-points, bands at 1 k-point): 32 s on 16 vCPUs (AMD EPYC).", "Our DFT code, r²SCAN single point with band energies (18 atoms, 64 k-points, bands at 4 k-points): 12 s on 4 vCPUs (Intel Xeon).", "Our DFT code, r²SCAN DFPT Γ-point phonons, permittivity and Born charges with their ground state (18 atoms, 75 k-points, further k-points of its own for the field's response): 54 s on 16 vCPUs (AMD EPYC).", "pydefect, finite-size charge corrections, 16 runs: 2 to 3 s each on 4 vCPUs (AMD EPYC), summing to 45 s.", "Its runs, timed or not, include those on the perfect crystal, and any on an element, but not those behind its hull of competing phases."]}}